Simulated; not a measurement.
{"series": "Core levels after adsorption of Ti(NMe2)4 on β-Si₃N₄(0001)", "what_changes": "how the surface is ended", "about": "These values are gathered from the members' own records, and the series may have further members that aren't given here. A pair of members is compared in the methods that have both. The methods disagree on it if two put it in opposite orders, each by more than any stated margin, and it's otherwise too close to tell if one is within that margin. Signs are counted likewise. A percentage is null where the mean size is within the margin. Agreement between methods doesn't show that they're right.", "quantities": [{"quantity": "Ti 2p3/2 binding energy from the clean face's vacuum level, in eV", "methods_and_checks": ["Plane-wave PAW DFT in VASP 6.6.1, as the difference of total energies with and without a core hole, corrected on a surface for the hole's periodic images. Each functional takes the same structure, which r²SCAN+rVV10 in our DFT code relaxed, mostly from a learned potential's proposal. Each element's binding energies are tied to one measured line, so the functionals' agreement on their size shows little, and it's their changes between members that test them. The runs have a frozen core, and on our test molecules r²SCAN's 2p shifts of Al, Si, P and S were on average 6 to 7% larger than all-electron PySCF's, by up to 0.6 eV, and some metals' were off by as large a share or more. A small shift whose initial- and final-state parts nearly cancel can be off by a larger one. A member with unlike atoms of an element gives the sort that its note names. Unless the quantity names an element, that atom can be of another element from one member to the next, as the one that binds comes first. Outside metals each face has its own zero, its vacuum level, so a change of binding energy between faces includes that of their potentials, and spectra wouldn't show it as it stands. Members can differ in their site and coverage, and their own records have the known errors."], "members": [{"member": "bare β-Si₃N₄(0001)", "note": "2p3/2 of Ti in Ti(NMe2)4, bonded to 4 N, and to N of the surface; its own record has a doubt; its sort is unchecked against measurements. Its energy was slow to settle, probably as electrons drifted into a level that the hole pulls down, so every functional's value may include some or all of that transfer.", "r²SCAN": 462.61, "HSE06": 462.87, "PBEsol": 462.34}, {"member": "β-Si₃N₄(0001) with 6.0 NH₂ and 6.0 NH per nm²", "note": "2p3/2 of Ti in Ti(NMe2)4 (which has no bond to the surface), bonded to 4 N; its sort is unchecked against measurements", "r²SCAN": 459.99, "HSE06": 460.0, "PBEsol": 459.69}], "agreement": {"margin": 0.1, "all methods": {"on_each_member's_sign": {"agree": 2, "disagree": 0}, "on_each_pair's_order": {"agree": 1, "disagree": 0}}, "HSE06 against r²SCAN": {"on_each_member's_sign": {"agree": 2, "disagree": 0}, "on_each_pair's_order": {"agree": 1, "disagree": 0}, "mean_difference": 0.135, "mean_absolute_difference_as_percent_of_the_mean_size": 0.0, "mean_absolute_difference_in_changes_between_members_as_percent_of_their_mean_size": 9.5}, "PBEsol against r²SCAN": {"on_each_member's_sign": {"agree": 2, "disagree": 0}, "on_each_pair's_order": {"agree": 1, "disagree": 0}, "mean_difference": -0.285, "mean_absolute_difference_as_percent_of_the_mean_size": 0.1, "mean_absolute_difference_in_changes_between_members_as_percent_of_their_mean_size": 1.1}}}, {"quantity": "shift from free Ti(NMe2)4's Ti bonded to 4 N, in eV", "methods_and_checks": ["Plane-wave PAW DFT in VASP 6.6.1, as the difference of total energies with and without a core hole, corrected on a surface for the hole's periodic images. Each functional takes the same structure, which r²SCAN+rVV10 in our DFT code relaxed, mostly from a learned potential's proposal. Each element's binding energies are tied to one measured line, so the functionals' agreement on their size shows little, and it's their changes between members that test them. The runs have a frozen core, and on our test molecules r²SCAN's 2p shifts of Al, Si, P and S were on average 6 to 7% larger than all-electron PySCF's, by up to 0.6 eV, and some metals' were off by as large a share or more. A small shift whose initial- and final-state parts nearly cancel can be off by a larger one. A member with unlike atoms of an element gives the sort that its note names. Unless the quantity names an element, that atom can be of another element from one member to the next, as the one that binds comes first. Outside metals each face has its own zero, its vacuum level, so a change of binding energy between faces includes that of their potentials, and spectra wouldn't show it as it stands. Members can differ in their site and coverage, and their own records have the known errors."], "members": [{"member": "bare β-Si₃N₄(0001)", "note": "2p3/2 of Ti in Ti(NMe2)4, bonded to 4 N, and to N of the surface; counted from free Ti(NMe2)4's Ti bonded to 4 N; its own record has a doubt; its sort is unchecked against measurements. Its energy was slow to settle, probably as electrons drifted into a level that the hole pulls down, so every functional's value may include some or all of that transfer.", "r²SCAN": 2.04, "HSE06": 2.31, "PBEsol": 2.03}, {"member": "β-Si₃N₄(0001) with 6.0 NH₂ and 6.0 NH per nm²", "note": "2p3/2 of Ti in Ti(NMe2)4 (which has no bond to the surface), bonded to 4 N; counted from free Ti(NMe2)4's Ti bonded to 4 N; its sort is unchecked against measurements", "r²SCAN": -0.58, "HSE06": -0.57, "PBEsol": -0.61}], "agreement": {"margin": 0.1, "all methods": {"on_each_member's_sign": {"agree": 2, "disagree": 0}, "on_each_pair's_order": {"agree": 1, "disagree": 0}}, "HSE06 against r²SCAN": {"on_each_member's_sign": {"agree": 2, "disagree": 0}, "on_each_pair's_order": {"agree": 1, "disagree": 0}, "mean_difference": 0.14, "mean_absolute_difference_as_percent_of_the_mean_size": 10.7, "mean_absolute_difference_in_changes_between_members_as_percent_of_their_mean_size": 9.9}, "PBEsol against r²SCAN": {"on_each_member's_sign": {"agree": 2, "disagree": 0}, "on_each_pair's_order": {"agree": 1, "disagree": 0}, "mean_difference": -0.02, "mean_absolute_difference_as_percent_of_the_mean_size": 1.5, "mean_absolute_difference_in_changes_between_members_as_percent_of_their_mean_size": 0.8}}}, {"quantity": "N 1s binding energy from the clean face's vacuum level, in eV", "methods_and_checks": ["Plane-wave PAW DFT in VASP 6.6.1, as the difference of total energies with and without a core hole, corrected on a surface for the hole's periodic images. Each functional takes the same structure, which r²SCAN+rVV10 in our DFT code relaxed, mostly from a learned potential's proposal. Each element's binding energies are tied to one measured line, so the functionals' agreement on their size shows little, and it's their changes between members that test them. The runs have a frozen core, and on our test molecules r²SCAN's 2p shifts of Al, Si, P and S were on average 6 to 7% larger than all-electron PySCF's, by up to 0.6 eV, and some metals' were off by as large a share or more. A small shift whose initial- and final-state parts nearly cancel can be off by a larger one. A member with unlike atoms of an element gives the sort that its note names. Unless the quantity names an element, that atom can be of another element from one member to the next, as the one that binds comes first. Outside metals each face has its own zero, its vacuum level, so a change of binding energy between faces includes that of their potentials, and spectra wouldn't show it as it stands. Members can differ in their site and coverage, and their own records have the known errors."], "members": [{"member": "bare β-Si₃N₄(0001)", "note": "1s of N in Ti(NMe2)4, bonded to 2 C and Ti, and to Si of the surface; its sort is unchecked against measurements", "r²SCAN": 405.29, "HSE06": 405.42, "PBEsol": 405.4}, {"member": "β-Si₃N₄(0001) with 6.0 NH₂ and 6.0 NH per nm²", "note": "1s of N in Ti(NMe2)4 (which has no bond to the surface), bonded to 2 C and Ti; its sort is unchecked against measurements", "r²SCAN": 402.18, "HSE06": 402.25, "PBEsol": 402.32}], "agreement": {"margin": 0.1, "all methods": {"on_each_member's_sign": {"agree": 2, "disagree": 0}, "on_each_pair's_order": {"agree": 1, "disagree": 0}}, "HSE06 against r²SCAN": {"on_each_member's_sign": {"agree": 2, "disagree": 0}, "on_each_pair's_order": {"agree": 1, "disagree": 0}, "mean_difference": 0.1, "mean_absolute_difference_as_percent_of_the_mean_size": 0.0, "mean_absolute_difference_in_changes_between_members_as_percent_of_their_mean_size": 1.9}, "PBEsol against r²SCAN": {"on_each_member's_sign": {"agree": 2, "disagree": 0}, "on_each_pair's_order": {"agree": 1, "disagree": 0}, "mean_difference": 0.125, "mean_absolute_difference_as_percent_of_the_mean_size": 0.0, "mean_absolute_difference_in_changes_between_members_as_percent_of_their_mean_size": 1.0}}}, {"quantity": "shift from free Ti(NMe2)4's N bonded to 2 C and Ti, in eV", "methods_and_checks": ["Plane-wave PAW DFT in VASP 6.6.1, as the difference of total energies with and without a core hole, corrected on a surface for the hole's periodic images. Each functional takes the same structure, which r²SCAN+rVV10 in our DFT code relaxed, mostly from a learned potential's proposal. Each element's binding energies are tied to one measured line, so the functionals' agreement on their size shows little, and it's their changes between members that test them. The runs have a frozen core, and on our test molecules r²SCAN's 2p shifts of Al, Si, P and S were on average 6 to 7% larger than all-electron PySCF's, by up to 0.6 eV, and some metals' were off by as large a share or more. A small shift whose initial- and final-state parts nearly cancel can be off by a larger one. A member with unlike atoms of an element gives the sort that its note names. Unless the quantity names an element, that atom can be of another element from one member to the next, as the one that binds comes first. Outside metals each face has its own zero, its vacuum level, so a change of binding energy between faces includes that of their potentials, and spectra wouldn't show it as it stands. Members can differ in their site and coverage, and their own records have the known errors."], "members": [{"member": "bare β-Si₃N₄(0001)", "note": "1s of N in Ti(NMe2)4, bonded to 2 C and Ti, and to Si of the surface; counted from free Ti(NMe2)4's N bonded to 2 C and Ti; its sort is unchecked against measurements", "r²SCAN": 2.45, "HSE06": 2.52, "PBEsol": 2.4}, {"member": "β-Si₃N₄(0001) with 6.0 NH₂ and 6.0 NH per nm²", "note": "1s of N in Ti(NMe2)4 (which has no bond to the surface), bonded to 2 C and Ti; counted from free Ti(NMe2)4's N bonded to 2 C and Ti; its sort is unchecked against measurements", "r²SCAN": -0.65, "HSE06": -0.65, "PBEsol": -0.68}], "agreement": {"margin": 0.1, "all methods": {"on_each_member's_sign": {"agree": 2, "disagree": 0}, "on_each_pair's_order": {"agree": 1, "disagree": 0}}, "HSE06 against r²SCAN": {"on_each_member's_sign": {"agree": 2, "disagree": 0}, "on_each_pair's_order": {"agree": 1, "disagree": 0}, "mean_difference": 0.035, "mean_absolute_difference_as_percent_of_the_mean_size": 2.3, "mean_absolute_difference_in_changes_between_members_as_percent_of_their_mean_size": 2.3}, "PBEsol against r²SCAN": {"on_each_member's_sign": {"agree": 2, "disagree": 0}, "on_each_pair's_order": {"agree": 1, "disagree": 0}, "mean_difference": -0.04, "mean_absolute_difference_as_percent_of_the_mean_size": 2.6, "mean_absolute_difference_in_changes_between_members_as_percent_of_their_mean_size": 0.6}}}, {"quantity": "C 1s binding energy from the clean face's vacuum level, in eV", "methods_and_checks": ["Plane-wave PAW DFT in VASP 6.6.1, as the difference of total energies with and without a core hole, corrected on a surface for the hole's periodic images. Each functional takes the same structure, which r²SCAN+rVV10 in our DFT code relaxed, mostly from a learned potential's proposal. Each element's binding energies are tied to one measured line, so the functionals' agreement on their size shows little, and it's their changes between members that test them. The runs have a frozen core, and on our test molecules r²SCAN's 2p shifts of Al, Si, P and S were on average 6 to 7% larger than all-electron PySCF's, by up to 0.6 eV, and some metals' were off by as large a share or more. A small shift whose initial- and final-state parts nearly cancel can be off by a larger one. A member with unlike atoms of an element gives the sort that its note names. Unless the quantity names an element, that atom can be of another element from one member to the next, as the one that binds comes first. Outside metals each face has its own zero, its vacuum level, so a change of binding energy between faces includes that of their potentials, and spectra wouldn't show it as it stands. Members can differ in their site and coverage, and their own records have the known errors."], "members": [{"member": "bare β-Si₃N₄(0001)", "note": "1s of C in Ti(NMe2)4, bonded to 3 H and N; the mean of 6 at 291.33 and 2 at 292.60 in r²SCAN; its sort is unchecked against measurements", "r²SCAN": 291.65, "HSE06": 291.72, "PBEsol": 291.58}, {"member": "β-Si₃N₄(0001) with 6.0 NH₂ and 6.0 NH per nm²", "note": "1s of C in Ti(NMe2)4 (which has no bond to the surface), bonded to 3 H and N; its sort is unchecked against measurements", "r²SCAN": 289.91, "HSE06": 289.94, "PBEsol": 289.84}], "agreement": {"margin": 0.1, "all methods": {"on_each_member's_sign": {"agree": 2, "disagree": 0}, "on_each_pair's_order": {"agree": 1, "disagree": 0}}, "HSE06 against r²SCAN": {"on_each_member's_sign": {"agree": 2, "disagree": 0}, "on_each_pair's_order": {"agree": 1, "disagree": 0}, "mean_difference": 0.05, "mean_absolute_difference_as_percent_of_the_mean_size": 0.0, "mean_absolute_difference_in_changes_between_members_as_percent_of_their_mean_size": 2.3}, "PBEsol against r²SCAN": {"on_each_member's_sign": {"agree": 2, "disagree": 0}, "on_each_pair's_order": {"agree": 1, "disagree": 0}, "mean_difference": -0.07, "mean_absolute_difference_as_percent_of_the_mean_size": 0.0, "mean_absolute_difference_in_changes_between_members_as_percent_of_their_mean_size": 0.0}}}, {"quantity": "shift from free Ti(NMe2)4's C bonded to 3 H and N, in eV", "methods_and_checks": ["Plane-wave PAW DFT in VASP 6.6.1, as the difference of total energies with and without a core hole, corrected on a surface for the hole's periodic images. Each functional takes the same structure, which r²SCAN+rVV10 in our DFT code relaxed, mostly from a learned potential's proposal. Each element's binding energies are tied to one measured line, so the functionals' agreement on their size shows little, and it's their changes between members that test them. The runs have a frozen core, and on our test molecules r²SCAN's 2p shifts of Al, Si, P and S were on average 6 to 7% larger than all-electron PySCF's, by up to 0.6 eV, and some metals' were off by as large a share or more. A small shift whose initial- and final-state parts nearly cancel can be off by a larger one. A member with unlike atoms of an element gives the sort that its note names. Unless the quantity names an element, that atom can be of another element from one member to the next, as the one that binds comes first. Outside metals each face has its own zero, its vacuum level, so a change of binding energy between faces includes that of their potentials, and spectra wouldn't show it as it stands. Members can differ in their site and coverage, and their own records have the known errors."], "members": [{"member": "bare β-Si₃N₄(0001)", "note": "1s of C in Ti(NMe2)4, bonded to 3 H and N; the mean of 6 at 0.51 and 2 at 1.77 in r²SCAN; counted from free Ti(NMe2)4's C bonded to 3 H and N (the mean of 8 such atoms, at 290.83 eV in r²SCAN, which lie from 290.77 to 290.88); its sort is unchecked against measurements", "r²SCAN": 0.82, "HSE06": 0.87, "PBEsol": 0.78}, {"member": "β-Si₃N₄(0001) with 6.0 NH₂ and 6.0 NH per nm²", "note": "1s of C in Ti(NMe2)4 (which has no bond to the surface), bonded to 3 H and N; counted from free Ti(NMe2)4's C bonded to 3 H and N (the mean of 8 such atoms, at 290.83 eV in r²SCAN, which lie from 290.77 to 290.88); its sort is unchecked against measurements", "r²SCAN": -0.92, "HSE06": -0.91, "PBEsol": -0.96}], "agreement": {"margin": 0.1, "all methods": {"on_each_member's_sign": {"agree": 2, "disagree": 0}, "on_each_pair's_order": {"agree": 1, "disagree": 0}}, "HSE06 against r²SCAN": {"on_each_member's_sign": {"agree": 2, "disagree": 0}, "on_each_pair's_order": {"agree": 1, "disagree": 0}, "mean_difference": 0.03, "mean_absolute_difference_as_percent_of_the_mean_size": 3.4, "mean_absolute_difference_in_changes_between_members_as_percent_of_their_mean_size": 2.3}, "PBEsol against r²SCAN": {"on_each_member's_sign": {"agree": 2, "disagree": 0}, "on_each_pair's_order": {"agree": 1, "disagree": 0}, "mean_difference": -0.04, "mean_absolute_difference_as_percent_of_the_mean_size": 4.6, "mean_absolute_difference_in_changes_between_members_as_percent_of_their_mean_size": 0.0}}}]}